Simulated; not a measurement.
{"formula": "Fe2RuGe", "space_group": "Pmmm", "property": "plasma frequency and Fermi velocity", "method": {"name": "r²SCAN", "program": "The DFT code and BoltzTraP2 26.3.1", "known_error": "In our tests on 28 metals, its plasma frequencies missed the measured ones by 13% in the median and were mostly too high, most of all in the magnets Fe and FeSn, at 1.7 and 2.6 times the measured."}, "notes": ["BoltzTraP2 interpolated the bands from 847 irreducible k-points. The sums over the Fermi surface are at 300 K, without spin–orbit coupling. The plasma frequency is Drude's, unscreened. All electrons are taken to have one mean free path λ, which isn't calculated. Correlations that make electrons heavier are left out.", "These are the figures of the magnetic order that is given, and can change much with that order.", "The remaining notes are on the crystal's structure and ground state.", "r²SCAN puts the magnetic metals Cr, Fe and Co too low in energy beside many of their compounds, so one that has been made can seem unstable, most of all where that element is among its competing phases.", "r²SCAN can give a metal moments that are too large, or that the real one lacks, and can choose the wrong order."], "values": {"plasma_frequency_eV": 3.9, "rms_fermi_velocity_1e5_m_per_s": 4.06, "resistivity_times_mean_free_path_1e-16_ohm_m2": 14.6, "lowest_plasma_frequency_eV": 1.2, "highest_plasma_frequency_eV": 4.99, "resistivity_times_mean_free_path_along_best_axis_1e-16_ohm_m2": 10.1, "resistivity_times_mean_free_path_along_worst_axis_1e-16_ohm_m2": 98.8}, "structure": {"cell": {"a": 2.997, "b": 4.039, "c": 4.228}, "sites": [["Fe", "1a", 0, 0, 0], ["Fe", "1f", 0.5, 0.5, 0], ["Ru", "1d", 0.5, 0, 0.5], ["Ge", "1g", 0, 0.5, 0.5]], "relaxed_in": "r²SCAN", "starting_structure": "a calculated one from the Alexandria database"}, "ground_state": {"method": "r²SCAN", "program": "dft", "energy_above_hull_meV_per_atom": 98, "magnetic_order": "antiferromagnetic"}, "notes_on_the_results": {"notes": ["The plasma frequency is 4.99 eV along b, 4.38 along a and 1.20 along c, with a root mean square of 3.90. On their own k-mesh, these sums have 0.45 states per eV and atom at the Fermi level.", "The resistivity times λ is 10.1 × 10⁻¹⁶ Ω m² along b, 10.4 along a and 98.8 along c, with a harmonic mean of 14.6."]}, "run_times": {"this_property": ["r²SCAN single point with band energies, 6 runs (8 atoms, 1,920 k-points, spin-polarised): from 34 s (bands at 423 k-points) to 73 s (bands at 320 k-points) on 16 vCPUs (Intel Xeon), summing to 5.1 min.", "BoltzTraP2, band interpolation and Boltzmann transport, 3 runs (8 atoms, 10 bands): from 4 s (138 irreducible k-points) to 12 s (847 irreducible k-points) on 4 vCPUs, summing to 21 s.", "Together these used 84 vCPU-minutes."]}}